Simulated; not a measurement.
{"series": "CH2C(C)C*, on the clean faces of conductors", "what_changes": "the face", "about": "These values are gathered from the members' own records, and the series may have further members that aren't given here. A pair of members is compared in the methods that have both. The methods disagree on it if two put it in opposite orders, each by more than any stated margin, and it's otherwise too close to tell if one is within that margin. Signs are counted likewise. A percentage is null where the mean size is within the margin. Agreement between methods doesn't show that they're right.", "quantities": [{"quantity": "the energy of 4 CH4(g) → CH2C(C)C* + 7 H2(g), in eV", "methods_and_checks": ["Plane-wave PAW DFT. rev-vdW-DF2 made the structures and vibrations, from starts that learned potentials proposed, and r²SCAN+rVV10, optB88-vdW and RPBE are single points on those structures. optB88-vdW is close kin to rev-vdW-DF2, so their agreement shows little, and RPBE has no dispersion, so it binds large fragments too weakly. A star marks what is adsorbed. Each fragment is alone in its cell on a clean face, where a film that grows is crowded and rough. Energies are electronic, with no zero-point energy unless they say so. Against 9 binding energies of H, O and small molecules on Ru, Rh and Ir, derived from measurements, the mean absolute error was 0.33 eV (29% of the mean size) in rev-vdW-DF2, 0.49 (43%) in r²SCAN+rVV10, 0.33 (29%) in optB88-vdW and 0.29 (25%) in RPBE. In rev-vdW-DF2, all of them were too strong. RPBE's error is mostly that of NH₃ and two alkanes, which it binds too weakly or not at all. In rev-vdW-DF2, 7 differences between them of over 0.2 eV (0.61 on average) were 25% off, and 100% had the right sign. So rev-vdW-DF2 missed our pass mark (0.2 eV and 25%, with differences under 50% off and 85% right in sign). Trends between faces are barely tested. No measured case had a halogen, a precursor or a large ligand, or was on Mo or a compound."], "members": [{"member": "Ni(111)", "rev-vdW-DF2": 5.79, "r²SCAN+rVV10": 6.59, "optB88-vdW": 5.84, "RPBE": 7.0}, {"member": "Ru(0001)", "rev-vdW-DF2": 4.73, "r²SCAN+rVV10": 5.17, "optB88-vdW": 4.93, "RPBE": 6.21}, {"member": "Ru(10-15)", "rev-vdW-DF2": 3.85, "r²SCAN+rVV10": 4.24, "optB88-vdW": 4.04, "RPBE": 5.34}], "agreement": {"margin": 0.05, "all methods but RPBE": {"on_each_member's_sign": {"agree": 3, "disagree": 0}, "on_each_pair's_order": {"agree": 3, "disagree": 0}}, "all methods": {"on_each_member's_sign": {"agree": 3, "disagree": 0}, "on_each_pair's_order": {"agree": 3, "disagree": 0}}, "r²SCAN+rVV10 against rev-vdW-DF2": {"on_each_member's_sign": {"agree": 3, "disagree": 0}, "on_each_pair's_order": {"agree": 3, "disagree": 0}, "mean_difference": 0.543, "mean_absolute_difference_as_percent_of_the_mean_size": 11.3, "mean_absolute_difference_in_changes_between_members_as_percent_of_their_mean_size": 21.1}, "optB88-vdW against rev-vdW-DF2": {"on_each_member's_sign": {"agree": 3, "disagree": 0}, "on_each_pair's_order": {"agree": 3, "disagree": 0}, "mean_difference": 0.147, "mean_absolute_difference_as_percent_of_the_mean_size": 3.1, "mean_absolute_difference_in_changes_between_members_as_percent_of_their_mean_size": 7.7}, "RPBE against rev-vdW-DF2": {"on_each_member's_sign": {"agree": 3, "disagree": 0}, "on_each_pair's_order": {"agree": 3, "disagree": 0}, "mean_difference": 1.39, "mean_absolute_difference_as_percent_of_the_mean_size": 29.1, "mean_absolute_difference_in_changes_between_members_as_percent_of_their_mean_size": 14.4}}}]}